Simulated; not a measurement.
{"formula": "Ag5CdCl12", "space_group": "P-1", "property": "band gap", "method": {"name": "HSE06, without phonons or spin–orbit coupling", "program": "dft", "known_error": "We have no test on such magnets, and in our tests on 44 magnetic insulators of 3d metals HSE06 missed the measured gap by 0.7 eV on average."}, "notes": ["The remaining notes are on the crystal's structure and ground state.", "r²SCAN+rVV10 can choose the wrong magnetic order, or give one to a crystal that really has none."], "caution": "The crystal's structure or ground state is in some doubt; see the notes after the results.", "values": {"band_gap_eV": 1.42, "gap_type": null, "least_direct_gap_eV": null, "sizes_of_the_largest_moments_within_atomic_spheres_μB": {"Ag": 0.42, "Cl": 0.25}}, "structure": {"cell": {"a": 6.458, "b": 6.444, "c": 11.622, "alpha": 85.48, "beta": 101.15, "gamma": 113.9}, "sites": [["Ag", "1a", 0, 0, 0], ["Ag", "2i", 0.1668, 0.3333, 0.5], ["Ag", "2i", 0.3331, 0.6683, 0.002], ["Cd", "1f", 0.5, 0, 0.5], ["Cl", "2i", 0.0031, 0.7105, 0.8736], ["Cl", "2i", 0.1094, 0.6511, 0.3811], ["Cl", "2i", 0.2383, 0.0404, 0.6294], ["Cl", "2i", 0.3339, 0.9572, 0.1283], ["Cl", "2i", 0.3316, 0.3787, 0.8749], ["Cl", "2i", 0.4152, 0.3084, 0.3707]], "relaxed_in": "r²SCAN+rVV10", "starting_structure": "a calculated one from the Alexandria database"}, "ground_state": {"method": "r²SCAN+rVV10", "program": "dft", "energy_above_hull_meV_per_atom": 16, "band_gap_eV": 0.44, "magnetic_order": "antiferromagnetic"}, "notes_on_the_results": {"notes": ["Whether the gap is direct is left open, since the calculated cell, of 36 atoms, is nearly 6 copies of a smaller one, whose bands it folds together.", "The remaining notes are on the crystal's structure and ground state.", "A non-collinear magnetic order, of which none was calculated, is likely to be lower."]}, "run_times": {"this_property": ["HSE06 single point with band energies (36 atoms, 8 k-points, bands at 8 k-points, spin-polarised): 1.8 min on 32 vCPUs (Intel Xeon)."]}}